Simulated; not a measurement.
{"molecule": "VO(OMe)2", "what": "The cross section and rate for the ionisation of dimethoxooxovanadium by electrons, with its polarisability, in the gas", "formula": "C2H6O3V", "ligands": {"OMe": "methoxo"}, "about": "Each species is calculated as one molecule in vacuum, in its lowest form found. Molecules are chosen to fill series, and some have never been made.", "series": ["The ions of MO(OMe)2, in the gas", "The ions of V(O)X2, in the gas", "The ions of VO(OMe)ₙ, in the gas"], "method": {"structure": "The lowest form found of the neutral, a doublet, from starts that the learned potential OrbMol-v2 proposed. It was relaxed in ωB97X-D3(BJ), in PySCF.", "cross_section": "The binary-encounter-Bethe (BEB) model of Kim and Rudd (Phys. Rev. A 50, 3954), a formula with no fitted constant, on the binding and kinetic energies of Hartree–Fock orbitals from PySCF 2.15.1. Those are in def2-TZVP. The level with the largest share (47%) of the orbital that ωB97X-D3(BJ)'s ion lacks is moved to ωB97M-V's vertical ionisation energy, as is any that lies above that, and the others keep Hartree–Fock's energies, which are often too deep. The rates depend strongly on those levels, so they're rougher than the peak. It's the total over all the ions that a collision gives, but leaves out excitation followed by autoionisation. Orbitals of like energies are listed together. Atoms beyond Ne have that basis uncontracted, and SBKJC core potentials, after Huo and Kim (Chem. Phys. Lett. 319, 576). Ionisation from those cores is left out.", "on_G₀W₀'s_levels": "The same sum, on ωB97X-D3(BJ)'s orbitals in that basis, with their binding energies from PySCF's G₀W₀ (density-fitted, by analytic continuation), and with no level moved. Each estimates a band of the photoelectron spectrum, without spin–orbit coupling, though beyond about 20 eV a real band often breaks up into satellites. Levels that DFT puts deeper than 40 eV only keep DFT's energies, and are marked so. A level's make-up is Löwdin's, in the free atoms' orbitals. Each spin has levels of its own, which only roughly stand for the ion's multiplets.", "dipole_and_polarisability": "ωB97M-V without its VV10 term, in PySCF, with all electrons in x2c-TZVPPall and diffuse functions. The polarisability is the electronic part alone, from the dipole in small static fields."}, "checks_against_measurements": ["On 1 measured peak cross section of a transition metal's compound, BEB on Hartree–Fock's levels is off by 0.30 Å² (2.0%), but that is too few to judge. BEB on G₀W₀'s levels is off by 9.7%.", "The rates, and the cross sections away from the peak, aren't checked.", "On 23 measured first photoelectron bands of transition metals' compounds (mostly closed shells), G₀W₀ is off by a mean of 0.25 eV (2.6%) and at most 0.7 eV, which passes the limit of 5% that was set beforehand. Their deeper levels aren't checked.", "On 16 measured polarisabilities (of hydrides, halides, three metallocenes and OsO4), ωB97M-V is off by a mean of 0.31 Å³ (3.6%), which passes the limit of 6% that was set beforehand, as do its trends. It had no case like this one, so this counts as unchecked."], "doubts": ["Some of these results are doubtful; see the notes after them."], "vertical_ionisation_energy_eV": {"ωB97M-V": 8.61, "PBE0-D3(BJ)": 8.42, "r²SCAN-D4": 7.99, "B2GP-PLYP-D3(BJ)": 7.54, "CCSD(T)": 8.11}, "Hartree–Fock_orbitals_[binding_eV,kinetic_eV,electrons]": [[11.9, 52.3, 1], [11.9, 67.6, 1, "moved to the ionisation energy"], [12.3, 55.3, 2], [12.6, 50.9, 3], [13.0, 51.4, 1], [13.0, 60.4, 2], [14.2, 63.6, 2], [14.8, 61.8, 1], [15.0, 73.2, 1], [15.3, 96.3, 1], [17.0, 35.3, 5], [17.0, 38.9, 1], [17.0, 47.1, 2], [17.4, 53.2, 2], [17.7, 45.7, 1], [18.3, 69.3, 1], [25.0, 44.3, 4], [32.3, 83.9, 1], [34.0, 86.8, 1], [36.1, 72.1, 4], [56.1, 76.1, 1], [57.9, 73.6, 2], [60.6, 75.0, 3], [90.3, 41.3, 1], [93.0, 41.5, 1], [306.9, 436.0, 4], [559.3, 794.5, 6]], "BEB_cross_section_Å²": {"10 eV": 0.0781, "12 eV": 0.194, "15 eV": 0.991, "20 eV": 3.26, "30 eV": 7.25, "50 eV": 11.1, "70 eV": 12.3, "100 eV": 12.6, "200 eV": 10.7, "500 eV": 6.68, "1000 eV": 4.15}, "its_peak": {"eV": 91, "Å²": 12.6}, "BEB_rate_coefficient_for_Maxwellian_electrons_m³_per_s": {"kT = 2 eV": {"value": 1.8e-16, "with_the_methods'_highest_and_lowest_ionisation_energies": [1.8e-16, 2.7e-16]}, "kT = 3 eV": {"value": 1.6e-15, "with_the_methods'_highest_and_lowest_ionisation_energies": [1.6e-15, 1.9e-15]}, "kT = 5 eV": {"value": 1.2e-14, "with_the_methods'_highest_and_lowest_ionisation_energies": [1.2e-14, 1.3e-14]}, "kT = 10 eV": {"value": 7.1e-14, "with_the_methods'_highest_and_lowest_ionisation_energies": [7.1e-14, 7.4e-14]}}, "on_G₀W₀'s_levels": {"G₀W₀_levels_[binding_eV,kinetic_eV,electrons,make-up]": [[8.8, 94.2, 1, "56% V 3d, 27% O 2p"], [10.9, 57.7, 3, "74% O 2p"], [11.0, 53.5, 1, "74% O 2p"], [11.4, 58.1, 3, "60% O 2p"], [11.7, 72.8, 1, "49% O 2p, 23% V 3d"], [12.0, 64.2, 2, "83% O 2p"], [12.4, 66.8, 2, "70% O 2p, 26% V 3d"], [12.8, 77.1, 2, "55% O 2p, 24% V 3d"], [15.5, 46.0, 1, "45% O 2p, 31% C 2p"], [15.6, 40.1, 2, "40% C 2p, 34% O 2p"], [15.7, 34.2, 5, "47% C 2p, 24% O 2p"], [15.8, 58.4, 2, "50% O 2p, 22% C 2p"], [16.1, 48.7, 2, "42% O 2p, 31% C 2p"], [22.3, 46.6, 4, "36% C 2s, 31% H 1s"], [27.5, 87.2, 2, "84% O 2s"], [30.6, 72.3, 4, "66% O 2s"], [49.3, 74.1, 2, "98% V 3p", "DFT's"], [50.7, 73.5, 4, "97% V 3p", "DFT's"], [77.7, 40.8, 2, "97% V 3s", "DFT's"], [280.9, 435.6, 4, "99% C 1s", "DFT's"], [523.1, 793.8, 6, "100% O 1s", "DFT's"]], "BEB_cross_section_Å²": {"10 eV": 0.0475, "12 eV": 0.349, "15 eV": 1.69, "20 eV": 4.65, "30 eV": 9.15, "50 eV": 13.3, "70 eV": 14.6, "100 eV": 14.7, "200 eV": 12.4, "500 eV": 7.65, "1000 eV": 4.73}, "its_peak": {"eV": 87, "Å²": 14.8}, "BEB_rate_coefficient_for_Maxwellian_electrons_m³_per_s": {"kT = 2 eV": 2.7e-16, "kT = 3 eV": 2.4e-15, "kT = 5 eV": 1.7e-14, "kT = 10 eV": 9.2e-14}, "agreement": "Its first level, at 8.82 eV, is 2% above ωB97M-V's vertical ionisation energy. Its peak is 17% above that on Hartree–Fock's levels, and its rate at kT = 3 eV is 50% above theirs."}, "in_ωB97M-V": {"dipole_moment_D": 1.26, "mean_polarisability_Å³": 10.9}, "atoms_in_ωB97X-D3(BJ)_Å": "V 0.000 0.000 0.000; O -0.576 1.331 -0.605; C 2.889 0.702 0.380; O 1.721 -0.083 0.403; H 3.277 0.805 1.398; H 3.647 0.206 -0.233; H 2.692 1.697 -0.030; C -2.469 -1.681 0.161; O -1.106 -1.350 0.289; H -2.877 -1.928 1.145; H -3.042 -0.852 -0.266; H -2.569 -2.556 -0.488", "notes_on_the_results": {"doubts": ["ωB97M-V is 0.50 eV from CCSD(T) for the vertical ionisation energy, so the main value is unsure.", "CCSD(T) is unsure, since its triples move it by 0.93 eV for the vertical ionisation energy."]}, "run_times": ["ωB97X-D3(BJ) relaxations of a neutral species, with its vibrations, and its single points in four functionals and with spin–orbit coupling, and its ions at that structure, its Hartree–Fock orbitals and its dipole in small fields, in PySCF (12 atoms): 1,427 s on 8 vCPUs (AMD EPYC).", "ωB97X-D3(BJ) single points of a neutral and its cation, with the neutral's Hartree–Fock orbitals and G0W0 levels, in PySCF (12 atoms): 173 s on 4 vCPUs (AMD EPYC)."]}